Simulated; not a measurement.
{"formula": "UO2I", "space_group": "Cmcm", "property": "effective masses", "method": {"name": "r²SCAN+rVV10 without spin–orbit coupling or phonons, as the bare bands' conductivity masses, averaged over each edge's carriers at 300 K", "program": "The DFT code and BoltzTraP2 26.3.1"}, "notes": ["The layers lie in the ac plane.", "A carrier's mass is the harmonic mean over directions.", "The distance to the next band is the least at one k-point, among the states within 0.1 eV of the edge.", "The masses are averaged over magnetic domains.", "The moments are held in their order, which a real crystal may have lost at 300 K. Another order, even of nearly the same energy, can halve or double a heavy mass.", "Values are capped at 50 mₑ. A heavier mass is only rough, and the interpolation's noise can make it far too light.", "In reality an actinide's 5f bands are much changed by spin–orbit coupling and by correlation, which are left out, so the figures for any edge that is made of them are only a rough guide.", "The remaining notes are on the crystal's structure and ground state.", "A partly filled 5f shell has several states in r²SCAN, and a calculation can end in one that is up to 0.1 eV per atom above the lowest, with another gap and another ranking of the magnetic orders.", "The ground state's moments on uranium are the spins alone, without the orbital moments that spin–orbit coupling brings. The real moments on uranium, and their order, may be quite different, or they may vanish.", "r²SCAN puts the filled 5f levels of uranium too high and the empty ones too low, so the real gap may be much wider than r²SCAN's, as it was by 1.5 to 2 eV in our tests of three dioxides.", "With spin–orbit coupling a gap in r²SCAN+rVV10 is usually too narrow, so it needn't be nearer the real one than the gap without.", "r²SCAN+rVV10 can choose the wrong magnetic order, or give one to a crystal that really has none."], "caution": "Some of these results are doubtful; see the notes after them.", "values": {"electron_mass_mₑ": 17, "electron_masses_by_direction_mₑ": {"along a": 14, "along c": 15, "along b": 26}, "electron_mass_within_layers_mₑ": 14, "electron_density_of_states_mass_mₑ": 11, "effective_density_of_conduction_states_at_300_K_per_cm3": 8.7e+20, "distance_to_the_next_conduction_band_of_its_spin_eV": 0.06, "hole_mass_mₑ": 2.1, "hole_masses_by_direction_mₑ": {"along a": 0.87, "along c": 3.8, "along b": "over 50"}, "hole_mass_within_layers_mₑ": 1.4, "hole_density_of_states_mass_mₑ": 4.7, "effective_density_of_valence_states_at_300_K_per_cm3": 2.5e+20, "distance_to_the_next_valence_band_of_its_spin_eV": 0.0}, "structure": {"cell": {"a": 4.123, "b": 21.854, "c": 4.074}, "sites": [["U", "4c", 0, 0.0701, 0.25], ["O", "4c", 0, 0.5701, 0.25], ["O", "4c", 0, 0.9665, 0.25], ["I", "4c", 0, 0.8188, 0.25]], "relaxed_in": "r²SCAN+rVV10", "starting_structure": "a guess, made by putting other elements into another crystal's structure, and relaxing or resizing it with learned potentials"}, "ground_state": {"method": "r²SCAN+rVV10", "program": "dft", "energy_above_hull_meV_per_atom": 0, "magnetic_order": "antiferromagnetic"}, "notes_on_the_results": {"notes": ["Holes: 0.87 mₑ along a, 3.78 along c and 75 along b, with a harmonic mean of 2.11. Within the layers the mass runs from 0.87 mₑ along a to 3.78 along c, with a harmonic mean of 1.42. Their density-of-states mass, with all bands and valleys, is 4.68 mₑ. At the edge's own wavevector, the next band of its spin lies 0.08 eV lower. Among the states within 0.1 eV of the edge, that vertical distance falls to zero.", "The gap of these bands, 0.76 eV, is well under HSE06's, 1.77, so their edges may be other states than the real ones, or have other shapes.", "The magnetic cell is twice as large as the crystal's primitive cell. That folds the bands, so the next band can be the same one, brought from another wavevector.", "The remaining notes are on the crystal's structure and ground state.", "In its magnetic order, a distortion shifts atoms by up to 0.05 Å, which is averaged out in the structure that is given."], "on_the_method": {"known_error": "We have no test on magnets or on bands as narrow as its electrons', whose masses depend strongly on the functional, and whose real carriers often hop as small polarons."}}, "run_times": {"this_property": ["r²SCAN+rVV10 single point with band energies, 6 runs (16 atoms, 240 k-points, spin-polarised): from 39 s (bands at 1 k-point) to 3.7 min (bands at 320 k-points) on 16 vCPUs, summing to 13 min.", "BoltzTraP2, band interpolation and Boltzmann transport (16 atoms, 16 bands, 604 irreducible k-points): 14 s on 4 vCPUs (AMD EPYC).", "Together these used 3.5 vCPU-hours."]}}